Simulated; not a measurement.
{"formula": "Y5BiP4", "space_group": "R-3m", "property": "relaxed structure and formation energy", "method": {"name": "r²SCAN", "program": "dft", "known_error": "On compounds other than oxides and halides in our tests, it missed measured formation enthalpies by 0.06 eV per atom and volumes by 1.6% on average. Its competing phases and elements may have used any of our builds. Put on one zero, their energies agreed within 0.13 meV per atom in nine of ten, but about one magnetic run in fifty ended in another state."}, "notes": ["A learned potential took the relaxation's first steps, and DFT finished it. No distortion of lower symmetry was looked for, except any that an order of spins or orbitals brings, so the crystal may be unstable against one.", "The values with spin–orbit coupling rest on a further run, with no atom moved. All the others leave it out.", "The hull is built from a list of measured and predicted phases of these elements, in the same method. Most of those were relaxed by a learned potential and then loosely by DFT, which in a few left the potential's cell as it was.", "In our tests the cohesive energies of 22 transition metals missed by 0.4 eV per atom on average, and a compound carries its elements' errors in proportion.", "Without spin–orbit coupling, which lowers free atoms of Tl, Pb, Bi and Po, the cohesive energy is too high.", "The states at the Fermi level are averaged over about 0.1 eV.", "A label such as Y1 counts that element's sites, in the structure's order.", "The formation energy is relative to hcp Y (ferromagnetic in r²SCAN, unlike the real metal; the moments lower that metal by about 40 meV per Y atom), rhombohedral Bi and black P (measured enthalpies usually start from red P or else from white P, which lies higher).", "Our list of phases has no other structure of this formula, so none was compared."], "values": {"formation_energy_eV_per_atom": -1.703, "energy_above_hull_meV_per_atom": 20, "cohesive_energy_eV_per_atom": 5.35, "band_gap_eV": 0.0, "states_at_fermi_level_per_eV_per_atom": 0.17, "unenhanced_sommerfeld_coefficient_mJ_per_K2_per_mol_of_atoms": 0.39, "density_g_per_cm3": 5.29, "volume_Å3_per_atom": 24.4, "magnetic_order": "none", "formation_energy_with_spin_orbit_eV_per_atom": -1.704, "band_gap_with_spin_orbit_eV": 0.0, "states_at_fermi_level_with_spin_orbit_per_eV_per_atom": 0.18, "dimensions_of_bonding": 3, "is_polar": false, "nearest_neighbours_Å": {"Y–P": 2.8, "Y–Bi": 3.15}, "neighbours": {"Y1": "6 P at 2.86 Å [YP₆ octahedron]", "Y2": "3 P at 2.80 Å and 3 Bi at 3.15 Å", "Y3": "6 P (3 at 2.83 and 3 at 2.89 Å) [YP₆ octahedron]", "Bi": "6 Y at 3.15 Å [octahedron, angles 80 to 100°]", "P1": "6 Y (3 at 2.80 and 3 at 2.89 Å)", "P2": "6 Y (3 at 2.83 and 3 at 2.86 Å)"}, "shortest_distances_of_other_pairs_Å": {"Y–Y": 3.98}, "lowest_mixture_of_other_formulas": [{"formula": "YP", "space_group": "Fm-3m", "share_of_atoms": 0.8, "formation_energy_eV_per_atom": -1.872, "structure_is_from": "the Materials Project"}, {"formula": "YBi", "space_group": "Fm-3m", "share_of_atoms": 0.2, "formation_energy_eV_per_atom": -1.128, "structure_is_from": "the Materials Project"}], "energy_above_that_mixture_meV_per_atom": 20}, "structure": {"cell": {"a": 4.063, "c": 51.217}, "sites": [["Y", "3a", 0, 0, 0], ["Y", "6c", 0, 0, 0.2078], ["Y", "6c", 0, 0, 0.3962], ["Bi", "3b", 0, 0, 0.5], ["P", "6c", 0, 0, 0.0957], ["P", "6c", 0, 0, 0.3015]], "relaxed_in": "r²SCAN", "before_relaxation": {"source": "a calculated one, made by putting other elements into a structure from the Materials Project or the Crystallography Open Database and relaxing it with the learned potential PET-OMat", "space_group": "R-3m", "cell": {"a": 4.038, "c": 51.674}, "sites": [["Y", "3a", 0, 0, 0], ["Y", "6c", 0, 0, 0.2099], ["Y", "6c", 0, 0, 0.3951], ["Bi", "3b", 0, 0, 0.5], ["P", "6c", 0, 0, 0.0947], ["P", "6c", 0, 0, 0.3018]]}}, "notes_on_the_results": {"notes": ["Through their 6 P, Y1 and Y3 each share edges with 12 Y, and corners with 6 Y (Y–P–Y 177 to 179°). Through its 3 P, Y2 shares edges with 3 Y, and corners with 9 Y (Y–P–Y 93 to 177°). That count leaves out Bi.", "No lower state came from starting with parallel or opposed spins.", "Its electrons could fill whole bands, but these overlap the next by at least 1.27 eV."]}, "run_times": {"relaxation_and_ground_state": ["The learned potential PET-MAD, first guess at the structure, which DFT may not use (10 atoms): 10 s on 4 vCPUs (Intel Xeon).", "r²SCAN single point, 8 runs (10 atoms): from 8 s (169 k-points, light settings) to 16 s (400 k-points) on 4 vCPUs (AMD EPYC), summing to 86 s.", "r²SCAN single point, 3 runs (20 atoms, spin-polarised, light settings): from 12 s (100 k-points) to 18 s (98 k-points) on 16 vCPUs (AMD EPYC), summing to 45 s.", "r²SCAN relaxation (10 atoms, 196 k-points, 5 steps): 7 s on 16 vCPUs (AMD EPYC).", "r²SCAN single point with band energies (10 atoms, 200 k-points, bands at 111 k-points): 12 s on 16 vCPUs (AMD EPYC).", "r²SCAN single point with density of states (10 atoms, 100 k-points, 800-point k-mesh for the density of states): 8 s on 16 vCPUs (AMD EPYC).", "r²SCAN+SOC single point with density of states (10 atoms, 100 k-points, 800-point k-mesh for the density of states): 23 s on 16 vCPUs (AMD EPYC).", "Together these used 32 vCPU-minutes."]}}